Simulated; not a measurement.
{"formula": "Ag6InBi", "space_group": "P-6m2", "property": "orbital make-up of the electronic states", "method": {"name": "r²SCAN, with Löwdin's projections of the states", "program": "our DFT code", "known_error": "In our tests on 61 crystals, our DFT code and VASP agreed within 0.05 eV on a centre and 1 point on a share nine times in ten, but another choice of orbitals often changes a share by 10 to 60% of itself, and typically moves a centre by 0.1 eV, or by 0.3 for an early metal's d and 0.7 for a metal's p."}, "notes": ["Our DFT code projects the states on free atoms' orbitals, made orthogonal by Löwdin's method, and our own script averages over energy, so counts and shares are approximate.", "A shell's centre is the mean energy of the middle 80% of its filled states, over all its element's atoms, and its marks are the means around their 10% and 90% points. Its count includes its share of the bonds, so a formally empty shell has one too.", "Energies are from the Fermi level, and states are counted down to −12 eV, or −17 for In 5s, In 5p, Bi 6s and Bi 6p. A shell may have gaps between its marks, so its centre is a mean and needn't be a level. Weight in a distant band can pull a mark far out, and the centre too.", "Densities of states are of both spins, and are converged to about 5%, except beside narrow peaks and in dips. Those at the Fermi level are averaged over about 0.1 eV, so beside a steep edge they take in its tail.", "The rest of the states lies in shells that aren't named, such as most elements' outer s, or in no orbital, as between the atoms. Most metals' empty p shells aren't projected on, so their neighbours' counts and shares take in part of that weight.", "These states are calculated without spin–orbit coupling, which would split Bi 6p and In 5p."], "values": {"filled_shells": {"Ag 4d": {"electrons_per_atom": 9.8, "centre_eV": -4.95, "lower_mark_eV": -6.0, "upper_mark_eV": -3.8}, "In 5s": {"electrons_per_atom": 1.5, "centre_eV": -5.67, "lower_mark_eV": -7.8, "upper_mark_eV": -1.3}, "In 5p": {"electrons_per_atom": 2.6, "centre_eV": -2.96, "lower_mark_eV": -6.1, "upper_mark_eV": -0.4}, "Bi 6s": {"electrons_per_atom": 1.9, "centre_eV": -11.09, "lower_mark_eV": -12.1, "upper_mark_eV": -3.4}, "Bi 6p": {"electrons_per_atom": 3.7, "centre_eV": -3.39, "lower_mark_eV": -6.4, "upper_mark_eV": -0.6}}, "states_at_the_fermi_level_per_eV_per_atom": 0.27, "mean_states_per_eV_per_atom_in_ranges_from_the_fermi_level": {"−1.5 to 0 eV": 0.3, "−0.3 to 0 eV": 0.29, "0 to 0.3 eV": 0.25, "0 to 1.5 eV": 0.25}, "shares_at_the_fermi_level_percent": {"In 5p": 27, "Bi 6p": 24, "Ag 4d": 12, "In 5s": 3, "Bi 6s": 2, "the rest": 32}, "states_at_the_fermi_level_per_eV_per_atom_of_its_element": {"Ag 4d": 0.044, "In 5s": 0.076, "In 5p": 0.59, "Bi 6s": 0.033, "Bi 6p": 0.53}}, "structure": {"cell": {"a": 6.12, "c": 4.812}, "sites": [["Ag", "3j", 0.5095, 0.4905, 0], ["Ag", "3k", 0.8322, 0.1678, 0.5], ["In", "1a", 0, 0, 0], ["Bi", "1d", "1/3", "2/3", 0.5]], "relaxed_in": "r²SCAN", "starting_structure": "a calculated one from the Alexandria database"}, "ground_state": {"method": "r²SCAN", "program": "our DFT code", "energy_above_hull_meV_per_atom": 58, "magnetic_order": "none"}, "notes_on_the_results": {"notes": ["Within 1.5 eV of the Fermi level the density of states, per eV and atom and averaged over about 0.1 eV, is highest (0.34) at −0.75 eV. Within 1.5 eV of the Fermi level it is lowest (0.20) at +0.90 eV."]}, "run_times": {"this_property": ["Our DFT code, r²SCAN single point with density of states (8 atoms, 392 k-points, 2,366-point k-mesh for the density of states): 52 s on 4 vCPUs (AMD EPYC)."]}}